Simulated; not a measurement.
{"formula": "CuCd2GaSe4", "space_group": "I-42m", "property": "phonon spectrum", "method": {"name": "harmonic phonons by finite displacements in r²SCAN+rVV10", "program": "The DFT code for the forces and phonopy 4.13 for the interpolation, with our own scripts for the force constants and sums", "known_error": "In our tests of r²SCAN on insulators without moments, the highest optical frequency at Γ, without any longitudinal shift, was typically 1.3% from the measured one (91 crystals) and the entropy at 298 K 1.2% (62), with nine in ten within about 6 and 4%, but one soft polar mode was 30% too low."}, "notes": ["The force constants are from frozen waves at 4 distinct wavevectors, on a superlattice that is at least 11 Å across.", "The LO–TO splitting is from Born charges and ε∞ found by perturbation theory with r²SCAN.", "The optical frequencies at Γ are without the shift of the longitudinal modes.", "The sums over the modes are given whether or not the crystal survives to each temperature, and leave out anharmonicity and thermal expansion.", "An instability between the calculated wavevectors could be missed, as could a weak one to a uniform strain.", "The Debye temperature is that of a Debye spectrum with the same mean frequency, and can lie far from the usual one, which rests on the sound waves.", "The dispersion's lines are in the reciprocal axes of the conventional cell, and run from Γ up to the wave that doubles the primitive cell. A point with * is interpolated, which is least sure for the lowest branches, and can make a real mode imaginary. At ζ = 0 the longitudinal modes have their shift for that direction.", "Wavevectors q are in the reciprocal axes of the conventional cell.", "The remaining notes are on the crystal's structure and ground state.", "r²SCAN+rVV10 puts Cu's and Ag's filled d levels too high, so such a compound's gap is typically 0.6 to 1.1 eV too narrow, and can close."], "structure": {"cell": {"a": 5.802, "c": 11.782}, "sites": [["Cu", "2a", 0, 0, 0], ["Cd", "4d", 0, 0.5, 0.25], ["Ga", "2b", 0, 0, 0.5], ["Se", "8i", 0.2499, 0.2499, 0.3895]], "relaxed_in": "r²SCAN+rVV10", "starting_structure": "a calculated one from the Materials Project"}, "values": {"has_imaginary_modes": false, "highest_frequency_cm-1": 250, "optical_frequencies_at_gamma_cm-1": [48, 48, 57, 71, 71, 76, 141, 141, 158, 171, 174, 178, 182, 182, 190, 190, 195, 216, 228, 234, 234], "highest_longitudinal_frequency_at_gamma_cm-1": 250, "frequencies_at_zone_boundary_cm-1": {"q = (1/2, 1/2, 0)": [35, 38, 42, 44, 46, 52, 68, 69, 120, 127, 138, 141, 173, 176, 177, 182, 184, 187, 197, 203, 213, 231, 238, 240], "q = (0, 0, 1)": [37, 37, 41, 49, 49, 58, 58, 68, 99, 108, 148, 148, 174, 181, 181, 185, 188, 191, 191, 202, 215, 237, 237, 243], "q = (1/2, 0, 1/2)": [43, 44, 49, 51, 58, 64, 75, 77, 107, 108, 133, 139, 172, 176, 179, 184, 188, 195, 199, 203, 206, 221, 244, 247]}, "dispersion_cm-1": {"(ζ, 0, 0)": {"ζ = 0": [0, 0, 0, 48, 48, 57, 71, 72, 76, 141, 144, 158, 171, 174, 178, 182, 190, 190, 194, 195, 216, 228, 234, 250], "ζ = 1/4*": [28, 31, 48, 52, 53, 55, 70, 70, 77, 136, 136, 153, 173, 175, 176, 185, 186, 191, 194, 202, 212, 223, 239, 249], "ζ = 1/2*": [44, 46, 47, 48, 57, 65, 75, 77, 99, 118, 128, 142, 174, 174, 179, 185, 186, 197, 197, 203, 206, 221, 244, 247], "ζ = 3/4*": [43, 45, 45, 50, 54, 60, 66, 71, 102, 115, 135, 145, 174, 178, 182, 184, 188, 189, 200, 201, 210, 229, 242, 244], "ζ = 1": [37, 37, 41, 49, 49, 58, 58, 68, 99, 108, 148, 148, 174, 181, 181, 185, 188, 191, 191, 202, 215, 237, 237, 243]}, "(ζ, ζ, 0)": {"ζ = 0": [0, 0, 0, 48, 48, 57, 71, 72, 76, 141, 144, 158, 171, 174, 178, 182, 190, 190, 194, 195, 216, 228, 234, 250], "ζ = 1/8*": [17, 24, 38, 48, 53, 55, 69, 71, 77, 137, 141, 156, 172, 175, 178, 182, 188, 190, 193, 201, 214, 226, 235, 250], "ζ = 1/4*": [30, 45, 46, 51, 53, 61, 65, 76, 81, 129, 140, 150, 174, 175, 177, 181, 188, 188, 196, 207, 209, 225, 238, 248], "ζ = 3/8*": [36, 41, 44, 47, 54, 55, 67, 69, 104, 129, 141, 142, 172, 177, 177, 181, 186, 187, 200, 201, 211, 227, 240, 242], "ζ = 1/2": [35, 38, 42, 44, 46, 52, 68, 69, 120, 127, 138, 141, 173, 176, 177, 182, 184, 187, 197, 203, 213, 231, 238, 240]}, "(0, 0, ζ)": {"ζ = 0": [0, 0, 0, 48, 48, 57, 71, 71, 76, 141, 141, 159, 171, 174, 182, 182, 190, 190, 192, 195, 216, 234, 234, 245], "ζ = 1/4*": [14, 14, 28, 48, 48, 55, 69, 69, 75, 143, 143, 154, 173, 174, 182, 182, 188, 190, 190, 202, 214, 234, 234, 245], "ζ = 1/2*": [26, 26, 49, 49, 49, 54, 64, 64, 73, 142, 145, 145, 173, 178, 182, 182, 186, 191, 191, 209, 210, 235, 235, 244], "ζ = 3/4*": [34, 34, 43, 49, 49, 59, 59, 68, 81, 124, 147, 147, 174, 181, 181, 184, 185, 191, 191, 205, 214, 237, 237, 244], "ζ = 1": [37, 37, 41, 49, 49, 58, 58, 68, 99, 108, 148, 148, 174, 181, 181, 185, 188, 191, 191, 202, 215, 237, 237, 243]}}, "density_of_states": {"bin_width_cm-1": 20, "percent_of_modes": [0, 5, 18, 11, 1, 3, 8, 4, 12, 17, 9, 7, 6]}, "mean_frequency_cm-1": 139, "mean_frequency_by_element_cm-1": {"Cu": 112, "Cd": 102, "Ga": 172, "Se": 156}, "debye_temperature_of_the_mean_frequency_K": 267, "widest_gap_cm-1": 12, "branch_groups": [{"branches": 12, "range_cm-1": [0, 159], "kinetic_energy_percent": {"Cd": 37, "Se": 33, "Cu": 20, "Ga": 11}}, {"branches": 12, "range_cm-1": [171, 250], "kinetic_energy_percent": {"Se": 67, "Ga": 14, "Cd": 13}}], "zero_point_energy_meV_per_atom": 25.9, "vibrational_free_energy_meV_per_atom": {"50 K": 25, "100 K": 19, "200 K": -6, "298 K": -42, "600 K": -196, "1000 K": -460}, "vibrational_entropy_J_per_K_mol_atoms": {"50 K": 6.7, "100 K": 16.2, "200 K": 30.4, "298 K": 39.7, "600 K": 56.7, "1000 K": 69.4}, "isochoric_heat_capacity_J_per_K_mol_atoms": {"50 K": 9.8, "100 K": 17.6, "200 K": 22.6, "298 K": 23.8, "600 K": 24.7, "1000 K": 24.8}, "isochoric_specific_heat_at_298_K_J_per_g_K": 0.283, "mean_on_site_force_constant_N_per_m": {"Cu": 56, "Cd": 95, "Ga": 145, "Se": 133}, "rms_displacement_along_one_axis_at_298_K_Å": {"Cu": 0.144, "Cd": 0.134, "Ga": 0.109, "Se": 0.112}, "rms_displacement_along_one_axis_at_0_K_Å": {"Cu": 0.056, "Cd": 0.047, "Ga": 0.045, "Se": 0.044}, "rms_displacement_by_axis_at_298_K_Å": {"Cu": {"c": 0.146, "perpendicular to c": 0.143}, "Cd": {"c": 0.128, "perpendicular to c": 0.137}, "Ga": {"c": 0.107, "perpendicular to c": 0.11}, "Se": {"c": 0.11, "perpendicular to c": 0.112}}}, "ground_state": {"method": "r²SCAN+rVV10", "program": "dft", "energy_above_hull_meV_per_atom": 21, "magnetic_order": "none"}, "notes_on_the_results": {"notes": ["The zone's boundary is listed only where a wave doubles the cell. The softest mode there has 68% of its kinetic energy on Cd and 32% on Se, and moves the atoms mostly perpendicular to c. Cd moves furthest."]}, "run_times": {"this_property": ["r²SCAN+rVV10 single point (8 atoms, 256 k-points): 22 s on 4 vCPUs (AMD EPYC).", "r²SCAN+rVV10 single point, 34 runs: from 17 s (8 atoms, 256 k-points) to 48 s (16 atoms, 128 k-points) on 16 vCPUs (AMD EPYC), summing to 20 min.", "r²SCAN DFPT permittivity and Born charges with their ground state (8 atoms, 200 k-points, further k-points of its own for the field's response): 41 s on 16 vCPUs (AMD EPYC).", "phonopy, phonon spectrum and thermal properties from given force constants (8 atoms): 2 s on 4 vCPUs (Intel Xeon).", "phonopy, phonon density of states from given force constants (8 atoms): 2 s on 4 vCPUs (Intel Xeon).", "phonopy, phonon dispersion from given force constants (8 atoms): 1 s on 4 vCPUs (Intel Xeon).", "Together these used 5.6 vCPU-hours."]}}